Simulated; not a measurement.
{"formula": "C12H8Br2MnN4", "space_group": "Pnnm", "property": "magnetic ground state among collinear orders", "method": {"name": "r²SCAN+rVV10", "program": "dft", "known_error": "On insulators without a U in our tests, it told rightly whether a magnet has a net moment or is an antiferromagnet in 124 of 135, missed measured ordered moments by 0.4 μB on average, and gave an order to 9 of 22 that really have none. Its competing phases and elements may have used one too. Put on one zero, their energies agreed within 0.13 meV per atom in nine of ten, but about one magnetic run in fifty ended in another state."}, "notes": ["The moments are spins alone, and a site's is that within a sphere whose radius is about 0.4 of its atom's shortest bond.", "Without a U, the gap in r²SCAN+rVV10 of a compound with moments on an open d shell can be several times too narrow."], "caution": "Some of these results are doubtful; see the notes after them.", "values": {"magnetic_order": "antiferromagnetic", "kind_of_order_is_decided_in_this_method": true, "net_moment_μB_per_formula_unit": 0.0, "site_moments_μB": {"Mn": [4.22, -4.22]}, "list_of_orders": [{"order": "the ground state's order (spins opposed in all of the Mn–Mn pairs at 3.76 Å, none at 7.03 Å and half at 14.08 Å)", "energy_meV_per_magnetic_atom": -5.2}, {"order": "spins opposed in all of the Mn–Mn pairs at 3.76 Å, all at 7.03 Å and half at 14.08 Å", "energy_meV_per_magnetic_atom": -5.2}, {"order": "spins opposed in none of the Mn–Mn pairs at 3.76 Å, all at 7.03 Å and half at 14.08 Å", "energy_meV_per_magnetic_atom": -0.8}, {"order": "spins opposed in none of the Mn–Mn pairs at 3.76 Å, none at 7.03 Å and half at 14.08 Å", "energy_meV_per_magnetic_atom": 0.0}, {"order": "parallel spins", "energy_meV_per_magnetic_atom": 0}]}, "structure": {"cell": {"a": 7.034, "b": 27.016, "c": 3.757}, "sites": [["Mn", "2a", 0, 0, 0], ["C", "4g", -0.0037, 0.2032, 0], ["C", "4g", 0.0423, 0.1147, 0], ["C", "4g", 0.1221, 0.162, 0], ["C", "4g", 0.3201, 0.1669, 0], ["C", "4g", 0.3371, 0.0783, 0], ["C", "4g", 0.4273, 0.1239, 0], ["N", "4g", 0.1151, 0.7653, 0], ["N", "4g", 0.1474, 0.0737, 0], ["H", "4g", 0.1103, 0.8904, 0], ["H", "4g", 0.3848, 0.2031, 0], ["H", "4g", 0.418, 0.0442, 0], ["H", "4g", 0.4191, 0.8746, 0], ["Br", "4g", 0.2604, 0.4669, 0]], "relaxed_in": "r²SCAN+rVV10", "starting_structure": "a measured one from the Crystallography Open Database"}, "ground_state": {"method": "r²SCAN+rVV10", "program": "dft", "energy_above_hull_meV_per_atom": 280}, "notes_on_the_results": {"notes": ["By their coarse meshes of k-points, the list's energies can be several meV off.", "Its volume ends 5% smaller than in the measured structure from which it began. The calculation leaves out thermal and zero-point expansion.", "Spins are opposed in all of the Mn–Mn pairs at 3.76 Å. The spins form (001) layers 1.9 Å apart, two up and two down.", "This is the lowest state found from six collinear starts. The list's distances and energies, per Mn, are from rougher runs with fewer k-points, on the structure relaxed from parallel spins. With the full k-points, and relaxed only where that promised a gain, this state lies 5.2 meV per Mn below parallel spins. Relaxing this order promised next to no gain, so its structure is the one to which the parallel start relaxed. The list leaves out further states, from 0.0 up."]}}